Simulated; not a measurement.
{"formula": "NaPuO2(CO3)", "space_group": "P6_3/mmc", "property": "magnetic ground state among collinear orders", "method": {"name": "r²SCAN+U (U = 1 eV on Pu)", "program": "dft", "known_error": "Our tests don't give its error for the magnetic order of a compound of Np or Pu, and it can choose the wrong order, or give one to a crystal that really has none."}, "notes": ["The moments are spins alone, and a site's is that within a sphere whose radius is about 0.4 of its atom's shortest bond.", "A label such as O1 counts that element's sites, in the structure's order.", "The values with spin–orbit coupling rest on a further run, with no atom moved and the spins started along c. All the others leave it out. A small change in an actinide's spin doesn't show that the coupling matters little.", "The moments on plutonium are the spins alone, without the orbital moment, which opposes the spin and is usually as large or larger. The real moments on plutonium, and their order, may be quite different, or they may vanish.", "With spin–orbit coupling a gap in r²SCAN+U is usually too narrow, so it needn't be nearer the real one than the gap without."], "caution": "Some of these results are doubtful; see the notes after them.", "values": {"magnetic_order": "antiferromagnetic", "kind_of_order_is_decided_in_this_method": true, "net_moment_μB_per_formula_unit": 0.0, "site_moments_μB": {"Pu": [2.42, -2.42], "O1": [0.13, -0.13]}, "with_spin_orbit": {"sizes_of_spin_moments_μB": {"Pu": 2.33}}, "without_it_on_the_same_k_points": {"sizes_of_spin_moments_μB": {"Pu": 2.42}}, "list_of_orders": [{"order": "the ground state's order (spins opposed in 2/3 of the Pu–Pu pairs at 5.05 Å and 2/3 at 5.46 Å)", "energy_meV_per_magnetic_atom": -1.1}, {"order": "spins opposed in 2/3 of the Pu–Pu pairs at 5.05 Å and half at 5.46 Å", "energy_meV_per_magnetic_atom": -1.1}, {"order": "spins opposed in 2/3 of the Pu–Pu pairs at 5.05 Å and 1/3 at 5.46 Å", "energy_meV_per_magnetic_atom": -1.0}, {"order": "spins opposed in none of the Pu–Pu pairs at 5.05 Å and all at 5.46 Å", "energy_meV_per_magnetic_atom": -0.5}, {"order": "parallel spins", "energy_meV_per_magnetic_atom": 0}]}, "structure": {"cell": {"a": 5.053, "c": 9.228}, "sites": [["Na", "2a", 0, 0, 0], ["Pu", "2c", "1/3", "2/3", 0.25], ["C", "2d", "1/3", "2/3", 0.75], ["O", "4f", "1/3", "2/3", 0.0554], ["O", "6h", 0.8134, 0.6268, 0.25]], "relaxed_in": "r²SCAN+U (U = 1 eV on Pu)", "starting_structure": "a calculated one, made by putting other elements into a structure from the Materials Project or the Crystallography Open Database and relaxing it with the learned potential PET-OMat"}, "ground_state": {"method": "r²SCAN+U", "program": "dft", "energy_above_hull_meV_per_atom": 13}, "notes_on_the_results": {"notes": ["By their coarse meshes of k-points, the list's energies can be several meV off.", "The crystal lies 13 meV per atom above another structure of this formula, one built by analogy with a form of NaNpCO₅, in space group Pmn2_1.", "Spins are opposed in 2/3 of the Pu–Pu pairs at 5.05 Å and in 2/3 at 5.46 Å. The spins form alternating (110) layers, 2.5 Å apart.", "This is the lowest state found from seven collinear starts. The list's distances and energies, per Pu, are from rougher runs with fewer k-points, on the structure relaxed from parallel spins. With the full k-points, and relaxed only where that promised a gain, this state lies 1.1 meV per Pu below parallel spins. Relaxing this order promised next to no gain, so its structure is the one to which the parallel start relaxed. The list leaves out further states, from −0.3 up.", "The electrons with a U may settle in several states, and this is the lowest that a search found in this cell."]}}